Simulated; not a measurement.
{"formula": "NbNi6Te2", "space_group": "I4mm", "property": "magnetic ground state among collinear orders", "method": {"name": "r²SCAN", "program": "dft", "known_error": "On metals of V to Ni other than oxides and halides in our tests, it told rightly whether a magnet has a net moment or is an antiferromagnet in 82 of 96, made strong magnets' net moments 14% too large on average, and gave moments to 13 of 22 that have no magnetic order. Its competing phases and elements may have used any of our builds. Put on one zero, their energies agreed within 0.13 meV per atom in nine of ten, but about one magnetic run in fifty ended in another state."}, "notes": ["The values leave out spin–orbit coupling."], "structure": {"cell": {"a": 3.704, "c": 19.441}, "sites": [["Nb", "2a", 0, 0, 0], ["Ni", "2a", 0, 0, 0.19], ["Ni", "2a", 0, 0, 0.4991], ["Ni", "4b", 0, 0.5, 0.0898], ["Ni", "4b", 0, 0.5, 0.4082], ["Te", "2a", 0, 0, 0.3209], ["Te", "2a", 0, 0, 0.6849]], "relaxed_in": "r²SCAN", "starting_structure": "a calculated one, made by putting other elements into a structure from the Materials Project or the Crystallography Open Database and relaxing it with the learned potential PET-OMat"}, "values": {"magnetic_order": "none", "kind_of_order_is_decided_in_this_method": true, "net_moment_μB_per_formula_unit": 0.0}, "ground_state": {"method": "r²SCAN", "program": "dft", "energy_above_hull_meV_per_atom": 53}, "notes_on_the_results": {"notes": ["No lower state came from starting with parallel or opposed spins."]}}